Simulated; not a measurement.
{"formula": "MnNi3Rh4", "space_group": "Pmma", "property": "Bader charges", "method": {"name": "r²SCAN, with Bader's analysis of the density", "program": "our DFT code", "known_error": "In our tests on over 100 crystals, our DFT code's and VASP's mean charges of an element differed by 0.01 e in the median, and by about 0.3 e at most, in perchlorates, where our DFT code's match a calculation with all the electrons."}, "notes": ["Sites are numbered by element in the order of the structure's list, and are given only where an element's atoms differ by 0.05 e or more.", "A Bader charge is not an oxidation state: in a salt it's usually smaller, and in an alloy it also counts how the atoms share the space.", "Our own script averages the atoms' charges, and gives any maximum of the density on a bond between two like atoms of a non-metal or metalloid to those atoms.", "Electrons between the atoms, as in an electride, count as an atom's unless the density has a maximum there.", "The remaining notes are on the crystal's structure and ground state.", "r²SCAN can give a metal moments that are too large, or that the real one lacks, and can choose the wrong order."], "caution": "The crystal's structure or ground state is in some doubt; see the notes after the results.", "values": {"mean_charges_e": {"Mn": 0.84, "Ni": 0.15, "Rh": -0.32}, "charges_of_unlike_sites_e": {"Ni1": 0.13, "Ni2": 0.13, "Ni3": 0.19}, "mean_basin_volumes_Å3": {"Mn": 9.8, "Ni": 10.7, "Rh": 15.0}}, "structure": {"cell": {"a": 8.528, "b": 5.337, "c": 4.469}, "sites": [["Mn", "2a", 0, 0, 0], ["Ni", "2b", 0, 0.5, 0], ["Ni", "2e", 0.25, 0, 0.3548], ["Ni", "2f", 0.25, 0.5, 0.3416], ["Rh", "4h", 0, 0.2533, 0.5], ["Rh", "4k", 0.25, 0.2528, 0.8564]], "relaxed_in": "r²SCAN", "starting_structure": "a calculated one from the Alexandria database"}, "ground_state": {"method": "r²SCAN", "program": "our DFT code", "energy_above_hull_meV_per_atom": 59, "magnetic_order": "ferrimagnetic"}, "notes_on_the_results": {"notes": ["The remaining notes are on the crystal's structure and ground state.", "In its magnetic order, a distortion shifts atoms by up to 0.04 Å, which is averaged out in the structure that is given."]}, "run_times": {"this_property": ["Our DFT code, r²SCAN single point with Bader charges (32 atoms, 240 k-points, spin-polarised): 8.0 min on 16 vCPUs (Intel Xeon)."]}}